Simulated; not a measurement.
{"reaction": "Fe(iPrCp)2 → Fe(iPrCp) + iPrCp", "what": "Loss of iPrCp from bis(isopropylcyclopentadienyl)iron as a radical, in the gas", "ligands": {"iPrCp": "isopropylcyclopentadienyl"}, "about": "Each species is calculated as one uncharged molecule in vacuum, in its lowest form found, whatever its form in a real solid, liquid or vapour. Molecules are chosen to fill series, and some have never been made.", "series": ["Loss of iPrCp from M(iPrCp)2 as a radical, in the gas", "Loss of X from FeX2 as a radical, in the gas"], "method": {"program": "The DFT code, in Gaussian basis sets, with all electrons and scalar relativity (X2C).", "structures": "Shapes, conformers and spins were searched with the learned potential OrbMol-v2. The lowest few of each spin were then relaxed in PBE0-D3(BJ), which also gave the harmonic vibrations. That used x2c-TZVPPall on C and H, and the energies' basis on other atoms.", "energies": "Single points on those structures, each with a search for lower electronic states, in x2c-TZVPPall (quadruple zeta from K on) with added diffuse functions, and with no counterpoise correction. Open shells are unrestricted, and so is a singlet where that lowers it. Each species has the spin that is lowest in ωB97M-V, which is the main method. ωB97M(2) is a double hybrid. Its second-order term can fail badly for a partly filled d shell, above all in the first row.", "CCSD(T)": "On restricted Hartree–Fock orbitals, in x2c-TZVPPall, plus MP2's change on going to x2c-QZVPPall with added diffuse functions. Hf to Hg instead have cc-pwCVTZ-PP and cc-pwCVQZ-PP, with core potentials. The valence is correlated, with any shells just under it, and the rest is frozen. It isn't extrapolated to a complete basis.", "thermal_terms": "An ideal gas at 1 bar, of rigid rotors with PBE0-D3(BJ)'s unscaled harmonic vibrations. The entropy of modes under about 100 cm⁻¹ is damped by Grimme's formula. Only one conformer counts, so entropies and free energies of floppy molecules are rough. All the methods share these terms, and the spin–orbit shift.", "charges_and_bond_orders": "Intrinsic charges and spin populations come from the DFT code's own form of intrinsic atomic orbitals, and bond orders are Wiberg–Mayer indices in similar orbitals.", "spin_orbit_coupling": "Only degenerate radicals' first-order lowering is counted, from their PBE0 orbitals, or for a free atom from the DFT code's built-in PBE atom."}, "check_against_measurements": "This reaction counts as unchecked, as the check had too few cases like it. On 30 measured transition metals' bond enthalpies (nearly all to F, Cl or methyl, and none of them to Zr or Hf), ωB97M-V is off by a mean of 18 kJ/mol (4.8%), and passes the marks that were set beforehand.", "check_of_the_search": "Of 139 random reactions that were searched again, with 2.5 times the effort and other random starts, 0 of 263 species and 2 of 32 saddles came out over 4 kJ/mol lower. The largest fall in a barrier was 41 kJ/mol (13%). The reaction enthalpies moved by a mean of 0.1 kJ/mol (0.04%). That leaves out 1 whose repeat hadn't ended.", "doubts": ["Some of these results are doubtful; see the notes after them."], "products_less_reactants": {"enthalpy_at_298_K_kJ_per_mol": {"ωB97M-V": 427.9, "PBE0-D3(BJ)": 385.3, "r²SCAN-D4": 451.2, "ωB97M(2)": 629.9, "CCSD(T)": 498.1}, "agreement": "The 5 values agree on its sign. They span 245 kJ/mol, or 57% of ωB97M-V's.", "its_parts_kJ_per_mol": {"ωB97M-V electronic energy": 444.0, "spin–orbit shift": 0.0, "PBE0-D3(BJ) zero-point energy": -21.3, "heating to 298 K": 5.2}, "PBE0-D3(BJ)_entropy_at_298_K_J_per_mol_K": 266, "ωB97M-V_Gibbs_energy_at_1_bar_kJ_per_mol": {"298 K": 349, "500 K": 294, "700 K": 239}, "D3(BJ)_dispersion's_part_of_PBE0's_value_kJ_per_mol": 29.3}, "the_broken_bond_in_PBE0-D3(BJ)": {"ligand": "iPrCp", "binds": "by 5 of its 5 possible donor atoms", "distances_Å": {"Fe–C": [2.032, 2.033, 2.035, 2.035, 2.052]}, "sum_of_those_bonds'_orders": 1.64, "ligand's_intrinsic_charge_e": -0.39, "ligand's_Bader_charge_e": -0.39, "electronic_energy_to_part_the_unrelaxed_fragments_kJ_per_mol": 496, "their_relaxation_afterwards_kJ_per_mol": {"the rest": -73, "the ligand": -22}}, "ceilings_on_the_rate": {"method": "A rough ceiling, as no path was searched: the equilibrium constant, times the rate at which the two products would rejoin if every collision of hard spheres 5 Å across did so, and at most kT/h. A barrier to rejoining, a change of spin or the need to line up makes the real rate lower, perhaps by powers of ten. It's the forward rate alone, in the high-pressure limit, so a small molecule at a reactor's pressure can be far slower, and a surface far faster. The rates aren't checked against measurements, and an error of 10 kJ/mol changes one 8-fold at 300 °C. The methods share their entropies, whose error can be tenfold too, and isn't in the spread.", "200 °C": {"log10_of_the_rate_per_s": {"ωB97M-V": -23.6, "PBE0-D3(BJ)": -18.8, "r²SCAN-D4": -26.1, "ωB97M(2)": -45.9, "CCSD(T)": -31.3}, "spread_across_methods_in_powers_of_ten": 27.0, "in_ωB97M-V": {"set_by": "the products' parting", "ΔH_kJ_per_mol": 428, "log10_of_the_prefactor_of_exp(−ΔH/RT)_per_s": 23.7}}, "300 °C": {"log10_of_the_rate_per_s": {"ωB97M-V": -15.3, "PBE0-D3(BJ)": -11.4, "r²SCAN-D4": -17.4, "ωB97M(2)": -33.7, "CCSD(T)": -21.7}, "spread_across_methods_in_powers_of_ten": 22.3, "in_ωB97M-V": {"set_by": "the products' parting", "ΔH_kJ_per_mol": 427, "log10_of_the_prefactor_of_exp(−ΔH/RT)_per_s": 23.6}}, "400 °C": {"log10_of_the_rate_per_s": {"ωB97M-V": -9.5, "PBE0-D3(BJ)": -6.2, "r²SCAN-D4": -11.3, "ωB97M(2)": -25.2, "CCSD(T)": -15.0}, "spread_across_methods_in_powers_of_ten": 19.0, "in_ωB97M-V": {"set_by": "the products' parting", "ΔH_kJ_per_mol": 427, "log10_of_the_prefactor_of_exp(−ΔH/RT)_per_s": 23.6}}}, "species": [{"species": "Fe(iPrCp)2", "name": "bis(isopropylcyclopentadienyl)iron", "formula": "C16H22Fe", "spin": "singlet", "spins_tried": ["singlet", "triplet", "quintet"], "starts_relaxed": {"by the learned potential": 82, "by DFT, until clearly higher": 6}, "in_PBE0-D3(BJ)": {"bonds_to_the_centre": [{"ligand": "iPrCp", "count": 2, "binds": "by 5 of its 5 possible donor atoms", "distances_Å": {"Fe–C": [2.032, 2.034, 2.034, 2.036, 2.044]}, "sum_of_those_bonds'_orders": 1.64, "ligand's_intrinsic_charge_e": -0.39}], "angles_degrees": {"iPrCp–Fe–iPrCp": [179]}, "centre's_charge_e": {"intrinsic": 0.78, "Bader": 0.78}, "dipole_moment_D": 0.34, "highest_filled_level_eV": -5.74, "orbital_gap_eV": 5.54, "zero_point_energy_kJ_per_mol": 892.2, "entropy_at_298_K_J_per_mol_K": 532, "strongest_harmonic_infrared_bands_[cm⁻¹,km/mol]": [[853, 44], [3050, 78], [3119, 50], [3126, 94], [3133, 59]], "atoms_Å": "Fe 0.000 0.000 0.000; C 1.615 -0.281 1.203; C 1.730 -1.087 0.036; C 2.855 -1.104 -0.956; C 3.806 -2.259 -0.649; C 3.610 0.215 -1.008; C 0.595 -1.947 0.011; C -0.213 -1.668 1.144; C 0.420 -0.636 1.884; H 2.298 0.498 1.501; H 2.415 -1.284 -1.943; H 4.264 -2.125 0.334; H 4.605 -2.313 -1.392; H 3.278 -3.214 -0.643; H 2.939 1.050 -1.208; H 4.119 0.411 -0.061; H 4.372 0.190 -1.788; H 0.382 -2.677 -0.754; H -1.157 -2.134 1.383; H 0.042 -0.176 2.783; C 0.007 1.122 -1.697; C -1.168 0.317 -1.657; C -1.636 -0.639 -2.717; C -0.490 -1.194 -3.551; C -2.488 -1.765 -2.150; C -1.865 0.667 -0.465; C -1.132 1.675 0.215; C 0.029 1.956 -0.549; H 0.769 1.086 -2.460; H -2.276 -0.055 -3.393; H 0.203 -1.761 -2.927; H -0.872 -1.859 -4.328; H 0.075 -0.401 -4.044; H -3.366 -1.385 -1.626; H -1.912 -2.367 -1.445; H -2.839 -2.419 -2.951; H -2.784 0.222 -0.118; H -1.394 2.118 1.162; H 0.809 2.653 -0.285"}}, {"species": "Fe(iPrCp)", "name": "(isopropylcyclopentadienyl)iron", "formula": "C8H11Fe", "spin": "sextet", "⟨S²⟩_in_ωB97M-V": 8.76, "spins_tried": ["doublet", "quartet", "sextet"], "electronic_energies_of_other_low_spins_over_this_one_kJ_per_mol": {"quartet": {"ωB97M-V": 8.9, "PBE0-D3(BJ)": 38.7, "r²SCAN-D4": 33.2, "ωB97M(2)": 10.6}}, "starts_relaxed": {"by the learned potential": 74, "by DFT, until clearly higher": 5}, "in_PBE0-D3(BJ)": {"bonds_to_the_centre": [{"ligand": "iPrCp", "count": 1, "binds": "by 5 of its 5 possible donor atoms", "distances_Å": {"Fe–C": [2.25, 2.257, 2.294, 2.303, 2.342]}, "sum_of_those_bonds'_orders": 0.82, "ligand's_intrinsic_charge_e": -0.71}], "centre's_charge_e": {"intrinsic": 0.71, "Bader": 0.52}, "centre's_intrinsic_spin_population": 4.67, "dipole_moment_D": 1.06, "highest_filled_level_eV": -4.82, "orbital_gap_eV": 2.99, "zero_point_energy_kJ_per_mol": 439.9, "entropy_at_298_K_J_per_mol_K": 421, "strongest_harmonic_infrared_bands_[cm⁻¹,km/mol]": [[798, 97], [861, 30], [3042, 58], [3121, 83], [3128, 23]], "atoms_Å": "Fe 0.000 0.000 0.000; C 1.080 1.530 1.341; C 1.684 1.627 0.065; C 1.747 2.865 -0.780; C 1.615 2.571 -2.268; C 3.038 3.631 -0.491; C 2.254 0.363 -0.223; C 2.012 -0.504 0.872; C 1.281 0.221 1.844; H 0.546 2.326 1.839; H 0.907 3.502 -0.483; H 2.445 1.954 -2.621; H 1.626 3.497 -2.845; H 0.686 2.041 -2.489; H 3.127 3.868 0.570; H 3.908 3.034 -0.774; H 3.069 4.565 -1.057; H 2.782 0.098 -1.127; H 2.330 -1.533 0.950; H 0.937 -0.155 2.796"}}, {"species": "iPrCp", "name": "isopropylcyclopentadienyl radical", "formula": "C8H11", "smiles": "CC(C)C1=CC=C[CH]1", "spin": "doublet", "⟨S²⟩_in_ωB97M-V": 0.766}], "notes_on_the_results": {"doubts": ["ωB97M-V's reaction energy is 70 kJ/mol below CCSD(T)'s 514 (both electronic), so the main value is unsure.", "The reaction energy by ωB97M(2) lies 179 kJ/mol outside the range of ωB97M-V, PBE0-D3(BJ) and r²SCAN-D4. Either side may be wrong, as where one determinant describes a species badly.", "In ωB97M-V the quartet of Fe(iPrCp) is only 9 kJ/mol higher, which is too little to be sure of its spin."]}, "run_times": ["search over shapes, conformers and spins, with the learned potential OrbMol-v2, 3 runs (19 to 39 atoms): 40 to 544 s each on 4 vCPUs (AMD EPYC, Intel Xeon).", "PBE0-D3(BJ) relaxations and vibrations, in the DFT code (39 atoms): 2,645 s on 16 vCPUs (AMD EPYC).", "single points in four functionals, with PBE0's charges and bond orders, in the DFT code (39 atoms): 1,350 s on 16 vCPUs (AMD EPYC).", "PBE0-D3(BJ) relaxations and vibrations, in the DFT code, 2 runs (19 to 20 atoms): 66 to 1,720 s each on 8 vCPUs (AMD EPYC).", "single points in four functionals, with PBE0's charges and bond orders, in the DFT code, 3 runs (19 to 20 atoms): 61 to 1,071 s each on 8 vCPUs (AMD EPYC).", "CCSD(T) in a triple-zeta basis, and MP2 in a quadruple-zeta one, in the DFT code, 2 runs (20 to 39 atoms): 141 to 291 s each on one H200.", "CCSD(T) in a triple-zeta basis, and MP2 in a quadruple-zeta one, in the DFT code, in which at least one calculation stopped for want of memory (19 atoms): 153 s on 16 vCPUs (AMD EPYC).", "CCSD(T) in a triple-zeta basis, and MP2 in a quadruple-zeta one, in the DFT code (19 atoms): 523 s on 32 vCPUs (AMD EPYC).", "PBE0-D3(BJ) single points of the two unrelaxed fragments, in the DFT code (20 atoms): 26 s on 16 vCPUs (AMD EPYC)."]}